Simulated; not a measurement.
{"formula": "Li3LaY2Se6", "space_group": "C2/m", "property": "spin–orbit splittings at the band edges", "method": {"name": "r²SCAN with spin–orbit coupling", "program": "dft", "known_error": "In our tests on 11 semiconductors with no atom heavier than tellurium, r²SCAN's split-off energies were typically 5% under the measured ones (in Carrier and Wei, arXiv:cond-mat/0403409), while its gaps are usually too narrow, and its spin splittings have had only one test against measurement (Sakano et al., arXiv:1205.3005)."}, "notes": ["The bands, and so the gap, were made self-consistent with spin–orbit coupling, with no atom moved.", "The crystal has an inversion, which with time reversal keeps every level twofold, so no band's spins are split.", "Coordinates of k are in the reciprocal axes of the conventional cell.", "The remaining notes are on the crystal's structure and ground state.", "The gap in r²SCAN is typically 20 to 30% too narrow, by our tests."], "values": {"r²SCAN_gap_without_the_coupling_eV": 2.06, "r²SCAN_gap_with_the_coupling_eV": 1.98, "valence_top_at": "Γ", "conduction_bottom_at": "zone-boundary point k = (0, 1, 0)", "valence_split_off_energy_eV": 0.4, "valence_spin_splitting_meV": 0, "valence_spin_splitting_coefficient_α_eV_Å": 0, "conduction_spin_splitting_meV": 0, "conduction_spin_splitting_coefficient_α_eV_Å": 0}, "structure": {"cell": {"a": 7.177, "b": 12.445, "c": 6.925, "beta": 110.05}, "sites": [["Li", "2a", 0, 0, 0], ["Li", "4g", 0, 0.3275, 0], ["La", "2d", 0, 0.5, 0.5], ["Y", "4h", 0, 0.1663, 0.5], ["Se", "4i", 0.2386, 0, 0.7555], ["Se", "8j", 0.2434, 0.1729, 0.2469]], "relaxed_in": "r²SCAN", "starting_structure": "a calculated one from the Alexandria database"}, "ground_state": {"method": "r²SCAN", "program": "dft", "energy_above_hull_meV_per_atom": 16, "magnetic_order": "none"}, "notes_on_the_results": {"notes": ["Without the coupling, the valence edge at Γ has three levels within 195 meV. With it, the second pair of levels there lies 139 meV lower than the first, and the third 497 meV lower. That fits one threefold level which the crystal field has split, with a split-off energy of 403 meV, though the levels' orbitals weren't examined.", "Without the coupling, the conduction edge isn't a threefold level that lies clear of the other bands, so it gets no split-off energy."]}, "run_times": {"this_property": ["r²SCAN+SOC single point with band energies (12 atoms, 36 k-points, with a search for the band edges over many further k-points): 31 s on 16 vCPUs (Intel Xeon)."]}}